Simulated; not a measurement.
{"formula": "Pd5SnSi", "space_group": "P4/mmm", "property": "plasma frequency and Fermi velocity", "method": {"name": "r²SCAN", "program": "The DFT code and BoltzTraP2 26.3.1", "known_error": "In our tests on 28 metals, its plasma frequencies missed the measured ones by 13% in the median and were mostly too high, most of all in the magnets Fe and FeSn, at 1.7 and 2.6 times the measured."}, "notes": ["BoltzTraP2 interpolated the bands from 450 irreducible k-points. The sums over the Fermi surface are at 300 K, without spin–orbit coupling. The plasma frequency is Drude's, unscreened. All electrons are taken to have one mean free path λ, which isn't calculated. Correlations that make electrons heavier are left out."], "structure": {"cell": {"a": 3.972, "c": 6.944}, "sites": [["Pd", "1a", 0, 0, 0], ["Pd", "4i", 0, 0.5, 0.2958], ["Sn", "1c", 0.5, 0.5, 0], ["Si", "1b", 0, 0, 0.5]], "relaxed_in": "r²SCAN", "starting_structure": "a calculated one from the Materials Project"}, "values": {"plasma_frequency_eV": 3.48, "rms_fermi_velocity_1e5_m_per_s": 7.02, "resistivity_times_mean_free_path_1e-16_ohm_m2": 29.9, "lowest_plasma_frequency_eV": 3.38, "highest_plasma_frequency_eV": 3.69, "resistivity_times_mean_free_path_along_best_axis_1e-16_ohm_m2": 26.0, "resistivity_times_mean_free_path_along_worst_axis_1e-16_ohm_m2": 32.3}, "ground_state": {"method": "r²SCAN", "program": "dft", "energy_above_hull_meV_per_atom": 0, "magnetic_order": "none"}, "notes_on_the_results": {"notes": ["The plasma frequency is 3.38 eV in the ab plane and 3.69 along c, with a root mean square of 3.48.", "The resistivity times λ is 32.3 × 10⁻¹⁶ Ω m² in the ab plane and 26.0 along c, with a harmonic mean of 29.9."]}, "run_times": {"this_property": ["r²SCAN single point with band energies, 2 runs (7 atoms, 392 k-points): 7 s (bands at 75 k-points) and 12 s (bands at 192 k-points) on 4 vCPUs (AMD EPYC).", "r²SCAN single point with band energies, 3 runs (7 atoms, 392 k-points): from 5 s to 12 s (both of those: bands at 320 k-points) on 16 vCPUs (AMD EPYC), summing to 27 s.", "BoltzTraP2, band interpolation and Boltzmann transport, 3 runs (7 atoms, 4 bands): from 9 s (75 irreducible k-points) to 12 s (450 irreducible k-points) on 4 vCPUs (AMD EPYC), summing to 30 s.", "Together these used 10 vCPU-minutes."]}}